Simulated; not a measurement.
{"formula": "NaCaCeF6", "space_group": "P3", "property": "magnetic ground state among collinear orders", "method": {"name": "r²SCAN+U (U = 1 eV on Ce)", "program": "dft", "known_error": "On oxides and halides of Ce and uranium we have tested it on only two measured magnets, which are too few to give its error."}, "notes": ["The moments are spins alone, and a site's is that within a sphere whose radius is about 0.4 of its atom's shortest bond.", "The electrons with a U may settle in several states, and this is the lowest that a search found in this cell. The moment on Ce is the spin alone, without the orbital moment, which opposes the spin and is usually larger.", "In our tests on UO₂, CeO₂ and CeF₃, the gap in r²SCAN+U was about 1 to 3 eV too narrow (against the measured gaps in Chen and Kaltsoyannis, J. Phys. Chem. C 126, 11426, 2022; Lukens et al., Chemical Science, 2023; and Itoh et al., Journal of Luminescence, 2009)."], "caution": "Some of these results are doubtful; see the notes after them.", "values": {"magnetic_order": "antiferromagnetic", "kind_of_order_is_decided_in_this_method": true, "net_moment_μB_per_formula_unit": 0.0, "site_moments_μB": {"Ce": [0.95, -0.95]}, "list_of_orders": [{"order": "spins opposed in all of the Ce–Ce pairs at 3.71 Å and none at 6.05 Å", "energy_meV_per_magnetic_atom": -0.5}, {"order": "the ground state's order (spins opposed in all of the Ce–Ce pairs at 3.71 Å and 2/3 at 6.05 Å)", "energy_meV_per_magnetic_atom": -0.5}, {"order": "spins opposed in half of the Ce–Ce pairs at 3.71 Å and 2/3 at 6.05 Å", "energy_meV_per_magnetic_atom": -0.3}, {"order": "spins opposed in none of the Ce–Ce pairs at 3.71 Å and 2/3 at 6.05 Å", "energy_meV_per_magnetic_atom": 0.0}, {"order": "parallel spins", "energy_meV_per_magnetic_atom": 0}]}, "structure": {"cell": {"a": 6.048, "c": 3.714}, "sites": [["Na", "1a", 0, 0, 0], ["Ca", "1b", "1/3", "2/3", 0.2361], ["Ce", "1c", "2/3", "1/3", 0.7186], ["F", "3d", 0.0853, 0.7001, 0.7324], ["F", "3d", 0.3895, 0.0816, 0.2225]], "relaxed_in": "r²SCAN+U (U = 1 eV on Ce)", "starting_structure": "a calculated one, made by putting other elements into a structure from the Materials Project or the Crystallography Open Database and relaxing it with the learned potential PET-OMat"}, "ground_state": {"method": "r²SCAN+U", "program": "dft", "energy_above_hull_meV_per_atom": 0}, "notes_on_the_results": {"notes": ["By their coarse meshes of k-points, the list's energies can be several meV off.", "The lowest orders that were compared lie within 1 meV per magnetic atom of each other, so in this method the crystal would order only below about 10 K, if at all, unless other pairs of spins couple more strongly.", "Spins are opposed in all of the Ce–Ce pairs at 3.71 Å. The spins form alternating (011) layers, 3.0 Å apart.", "This is the lowest state found from seven collinear starts. The list's distances and energies, per Ce, are from rougher runs with fewer k-points, on the structure relaxed from parallel spins. With the full k-points, and relaxed only where that promised a gain, this state lies 0.5 meV per Ce below parallel spins. Relaxing this order promised next to no gain, so its structure is the one to which the parallel start relaxed. The list leaves out the state without moments, which lies at +941."]}}